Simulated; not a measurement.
{"series": "HfO2 with 2 La on cation sites and 2 Nb on cation sites, in a cell of 32 formula units, as a (001) film", "what_changes": "the strain", "about": "These values are gathered from the members' own records, and the series may have further members that aren't given here. A pair of members is compared in the methods that have both. The methods disagree on it if two put it in opposite orders, each by more than any stated margin, and it's otherwise too close to tell if one is within that margin. Signs are counted likewise. A percentage is null where the mean size is within the margin. Agreement between methods doesn't show that they're right.", "quantities": [{"quantity": "the monoclinic (P2₁/c) phase's energy over that of the polar phase in the film's named orientation, in meV per formula unit", "methods_and_checks": ["DFT, from structures that the learned potential PET-MAD proposed. Each semilocal functional has its own relaxations, and any other method is a single point on those of r²SCAN+rVV10. A film is a bulk cell, strained from its own composition's stress-free polar phase. This phase takes its lowest orientation on that plane in r²SCAN+rVV10, while the polar one that it's set against isn't turned. The other methods mostly keep that orientation, which needn't be their lowest. The nearest checks against measurements follow, for r²SCAN+rVV10. The tetragonal phase's energy over the monoclinic's at 0 K, against the heats of that change in hot HfO2 and ZrO2: 28% too high on 2 values (mark 30%); the change is 98% off. This missed our marks. Whether the dopants with which one lab found a high remanent polarisation (Y, La, Sr, Ba, Nd, Sm and Er) favour polar over monoclinic HfO2, at 6.25%, more than those with a low one (Al, Ga, In, Mg, Co and Ni): 42 of 42 pairs go the right way. This met our marks. The order within either group wasn't tested. Which way HfO2's phases move with more Y, Sr, Ba, Mg or Ce, against experiment: 5 of 6 go the right way. This met our marks. The wrong one is Mg's."], "members": [{"member": "-2%", "r²SCAN+rVV10": -12.6, "r²SCAN": -30.2, "PBEsol": -28.4, "LDA": -14.5, "HSE06": -34.7}, {"member": "0%", "r²SCAN+rVV10": -17.7, "r²SCAN": -31.5, "PBEsol": -33.7, "LDA": -22.6, "HSE06": -37.4}, {"member": "2%", "r²SCAN+rVV10": -54.2, "r²SCAN": -70.8, "PBEsol": -70.6, "LDA": -59.7, "HSE06": -74.7}], "agreement": {"margin": 2.0, "all methods": {"on_each_member's_sign": {"agree": 3, "disagree": 0}, "on_each_pair's_order": {"agree": 2, "disagree": 0, "too_close_to_tell": 1}}, "r²SCAN against r²SCAN+rVV10": {"on_each_member's_sign": {"agree": 3, "disagree": 0}, "on_each_pair's_order": {"agree": 2, "disagree": 0, "too_close_to_tell": 1}, "mean_difference": -16.0, "mean_absolute_difference_as_percent_of_the_mean_size": 56.8, "mean_absolute_difference_in_changes_between_members_as_percent_of_their_mean_size": 9.1}, "PBEsol against r²SCAN+rVV10": {"on_each_member's_sign": {"agree": 3, "disagree": 0}, "on_each_pair's_order": {"agree": 3, "disagree": 0}, "mean_difference": -16.1, "mean_absolute_difference_as_percent_of_the_mean_size": 57.0, "mean_absolute_difference_in_changes_between_members_as_percent_of_their_mean_size": 1.4}, "LDA against r²SCAN+rVV10": {"on_each_member's_sign": {"agree": 3, "disagree": 0}, "on_each_pair's_order": {"agree": 3, "disagree": 0}, "mean_difference": -4.1, "mean_absolute_difference_as_percent_of_the_mean_size": 14.6, "mean_absolute_difference_in_changes_between_members_as_percent_of_their_mean_size": 8.7}, "HSE06 against r²SCAN+rVV10": {"on_each_member's_sign": {"agree": 3, "disagree": 0}, "on_each_pair's_order": {"agree": 3, "disagree": 0}, "mean_difference": -20.8, "mean_absolute_difference_as_percent_of_the_mean_size": 73.7, "mean_absolute_difference_in_changes_between_members_as_percent_of_their_mean_size": 5.8}}}, {"quantity": "the tetragonal (P4₂/nmc) phase's energy over that of the polar phase in the film's named orientation, in meV per formula unit", "methods_and_checks": ["DFT, from structures that the learned potential PET-MAD proposed. Each semilocal functional has its own relaxations, and any other method is a single point on those of r²SCAN+rVV10. A film is a bulk cell, strained from its own composition's stress-free polar phase. This phase takes its lowest orientation on that plane in r²SCAN+rVV10, while the polar one that it's set against isn't turned. The other methods mostly keep that orientation, which needn't be their lowest. The nearest checks against measurements follow, for r²SCAN+rVV10. The tetragonal phase's energy over the monoclinic's at 0 K, against the heats of that change in hot HfO2 and ZrO2: 28% too high on 2 values (mark 30%); the change is 98% off. This missed our marks. Whether the dopants with which one lab found a high remanent polarisation (Y, La, Sr, Ba, Nd, Sm and Er) favour polar over monoclinic HfO2, at 6.25%, more than those with a low one (Al, Ga, In, Mg, Co and Ni): 42 of 42 pairs go the right way. This met our marks. The order within either group wasn't tested. Which way HfO2's phases move with more Y, Sr, Ba, Mg or Ce, against experiment: 5 of 6 go the right way. This met our marks. The wrong one is Mg's."], "members": [{"member": "-2%", "note": "Its own record lists a doubt. The cell that is listed as tetragonal is so only on average. It has distorted with the cell's own period, and only 36% of the Hf and Zr that could have eight bonds keep them. An undistorted tetragonal phase would lie higher.", "r²SCAN+rVV10": 19.2, "r²SCAN": 13.6, "PBEsol": 14.8, "LDA": 17.6, "HSE06": 2.0}, {"member": "0%", "note": "Its own record lists a doubt. The cell that is listed as tetragonal is so only on average. It has distorted with the cell's own period, and only 68% of the Hf and Zr that could have eight bonds keep them. An undistorted tetragonal phase would lie higher. In r²SCAN, the tetragonal phase relaxed to a structure nearer to the monoclinic phase.", "r²SCAN+rVV10": 42.0, "PBEsol": 38.7, "LDA": 38.6, "HSE06": 34.5}, {"member": "2%", "note": "No value, as the tetragonal phase relaxed to a structure nearer to the polar phase."}], "agreement": {"margin": 2.0, "all methods": {"on_each_member's_sign": {"agree": 1, "disagree": 0, "too_close_to_tell": 1}, "on_each_pair's_order": {"agree": 1, "disagree": 0}}, "PBEsol against r²SCAN+rVV10": {"on_each_member's_sign": {"agree": 2, "disagree": 0}, "on_each_pair's_order": {"agree": 1, "disagree": 0}, "mean_difference": -3.85, "mean_absolute_difference_as_percent_of_the_mean_size": 12.6, "mean_absolute_difference_in_changes_between_members_as_percent_of_their_mean_size": 4.8}, "LDA against r²SCAN+rVV10": {"on_each_member's_sign": {"agree": 2, "disagree": 0}, "on_each_pair's_order": {"agree": 1, "disagree": 0}, "mean_difference": -2.5, "mean_absolute_difference_as_percent_of_the_mean_size": 8.2, "mean_absolute_difference_in_changes_between_members_as_percent_of_their_mean_size": 7.9}, "HSE06 against r²SCAN+rVV10": {"on_each_member's_sign": {"agree": 1, "disagree": 0, "too_close_to_tell": 1}, "on_each_pair's_order": {"agree": 1, "disagree": 0}, "mean_difference": -12.3, "mean_absolute_difference_as_percent_of_the_mean_size": 40.4, "mean_absolute_difference_in_changes_between_members_as_percent_of_their_mean_size": 42.5}}}, {"quantity": "the best-oriented polar phase's energy over that of the polar phase in the film's named orientation, in meV per formula unit", "methods_and_checks": ["DFT, from structures that the learned potential PET-MAD proposed. Each semilocal functional has its own relaxations, and any other method is a single point on those of r²SCAN+rVV10. A film is a bulk cell, strained from its own composition's stress-free polar phase. This phase takes its lowest orientation on that plane in r²SCAN+rVV10, while the polar one that it's set against isn't turned. The other methods mostly keep that orientation, which needn't be their lowest. The nearest checks against measurements follow, for r²SCAN+rVV10. The tetragonal phase's energy over the monoclinic's at 0 K, against the heats of that change in hot HfO2 and ZrO2: 28% too high on 2 values (mark 30%); the change is 98% off. This missed our marks. Whether the dopants with which one lab found a high remanent polarisation (Y, La, Sr, Ba, Nd, Sm and Er) favour polar over monoclinic HfO2, at 6.25%, more than those with a low one (Al, Ga, In, Mg, Co and Ni): 42 of 42 pairs go the right way. This met our marks. The order within either group wasn't tested. Which way HfO2's phases move with more Y, Sr, Ba, Mg or Ce, against experiment: 5 of 6 go the right way. This met our marks. The wrong one is Mg's."], "members": [{"member": "-2%", "r²SCAN+rVV10": -22.7, "r²SCAN": -20.6, "PBEsol": -21.7, "LDA": -23.5, "HSE06": -31.0}, {"member": "0%", "r²SCAN+rVV10": 0.0, "r²SCAN": 0.0, "PBEsol": 0.0, "LDA": 0.0, "HSE06": 0.0}, {"member": "2%", "r²SCAN+rVV10": -11.3, "r²SCAN": -11.4, "PBEsol": -10.5, "LDA": -10.1, "HSE06": -9.4}], "agreement": {"margin": 2.0, "all methods": {"on_each_member's_sign": {"agree": 2, "disagree": 0, "too_close_to_tell": 1}, "on_each_pair's_order": {"agree": 3, "disagree": 0}}, "r²SCAN against r²SCAN+rVV10": {"on_each_member's_sign": {"agree": 2, "disagree": 0, "too_close_to_tell": 1}, "on_each_pair's_order": {"agree": 3, "disagree": 0}, "mean_difference": 0.667, "mean_absolute_difference_as_percent_of_the_mean_size": 6.5, "mean_absolute_difference_in_changes_between_members_as_percent_of_their_mean_size": 9.7}, "PBEsol against r²SCAN+rVV10": {"on_each_member's_sign": {"agree": 2, "disagree": 0, "too_close_to_tell": 1}, "on_each_pair's_order": {"agree": 3, "disagree": 0}, "mean_difference": 0.6, "mean_absolute_difference_as_percent_of_the_mean_size": 5.3, "mean_absolute_difference_in_changes_between_members_as_percent_of_their_mean_size": 4.4}, "LDA against r²SCAN+rVV10": {"on_each_member's_sign": {"agree": 2, "disagree": 0, "too_close_to_tell": 1}, "on_each_pair's_order": {"agree": 3, "disagree": 0}, "mean_difference": 0.133, "mean_absolute_difference_as_percent_of_the_mean_size": 5.9, "mean_absolute_difference_in_changes_between_members_as_percent_of_their_mean_size": 8.8}, "HSE06 against r²SCAN+rVV10": {"on_each_member's_sign": {"agree": 2, "disagree": 0, "too_close_to_tell": 1}, "on_each_pair's_order": {"agree": 3, "disagree": 0}, "mean_difference": -2.13, "mean_absolute_difference_as_percent_of_the_mean_size": 30.0, "mean_absolute_difference_in_changes_between_members_as_percent_of_their_mean_size": 44.9}}}, {"quantity": "the polar phase's gap, in eV", "methods_and_checks": ["DFT, from structures that the learned potential PET-MAD proposed. Each semilocal functional has its own relaxations, and any other method is a single point on those of r²SCAN+rVV10. A film is a bulk cell, strained from its own composition's stress-free polar phase. The gap counts a defect's level. The nearest checks against measurements follow. The HSE06 gap, against a film of Hf0.5Zr0.5O2: 6% too high on 1 value (mark 10%). This met our marks."], "members": [{"member": "-2%", "r²SCAN+rVV10": 3.49, "r²SCAN": 3.49, "PBEsol": 3.08, "LDA": 3.09, "HSE06": 4.61}, {"member": "0%", "r²SCAN+rVV10": 3.48, "r²SCAN": 3.5, "PBEsol": 3.08, "LDA": 3.09, "HSE06": 4.59}, {"member": "2%", "r²SCAN+rVV10": 3.53, "r²SCAN": 3.6, "PBEsol": 3.12, "LDA": 3.09, "HSE06": 4.64}], "agreement": {"margin": 0.03, "all methods": {"on_each_member's_sign": {"agree": 3, "disagree": 0}, "on_each_pair's_order": {"agree": 0, "disagree": 0, "too_close_to_tell": 3}}, "r²SCAN against r²SCAN+rVV10": {"on_each_member's_sign": {"agree": 3, "disagree": 0}, "on_each_pair's_order": {"agree": 2, "disagree": 0, "too_close_to_tell": 1}, "mean_difference": 0.03, "mean_absolute_difference_as_percent_of_the_mean_size": 0.9, "mean_absolute_difference_in_changes_between_members_as_percent_of_their_mean_size": 140.0}, "PBEsol against r²SCAN+rVV10": {"on_each_member's_sign": {"agree": 3, "disagree": 0}, "on_each_pair's_order": {"agree": 2, "disagree": 0, "too_close_to_tell": 1}, "mean_difference": -0.407, "mean_absolute_difference_as_percent_of_the_mean_size": 11.6, "mean_absolute_difference_in_changes_between_members_as_percent_of_their_mean_size": 20.0}, "LDA against r²SCAN+rVV10": {"on_each_member's_sign": {"agree": 3, "disagree": 0}, "on_each_pair's_order": {"agree": 0, "disagree": 0, "too_close_to_tell": 3}, "mean_difference": -0.41, "mean_absolute_difference_as_percent_of_the_mean_size": 11.7, "mean_absolute_difference_in_changes_between_members_as_percent_of_their_mean_size": 100.0}, "HSE06 against r²SCAN+rVV10": {"on_each_member's_sign": {"agree": 3, "disagree": 0}, "on_each_pair's_order": {"agree": 1, "disagree": 0, "too_close_to_tell": 2}, "mean_difference": 1.11, "mean_absolute_difference_as_percent_of_the_mean_size": 31.8, "mean_absolute_difference_in_changes_between_members_as_percent_of_their_mean_size": 20.0}}}, {"quantity": "the barrier to uniform reversal by the tetragonal structure, in meV per formula unit", "methods_and_checks": ["DFT, from structures that the learned potential PET-MAD proposed. Each semilocal functional has its own relaxations, and any other method is a single point on those of r²SCAN+rVV10. A film is a bulk cell, strained from its own composition's stress-free polar phase. A barrier is its top over the starting state, so it leaves out the larger climb from any lower structure on the way. Barriers have no measured values. The nearest checks against measurements follow, for r²SCAN+rVV10. The steepest slope of a uniform reversal's energy against its polarisation, on the route where it's least, against the coercive fields along c of (111) HfO2 films with Ce, Y or Zr: 7.7 times as large on 5 values (mark 50%). This missed our marks. Films switch by nuclei and moving walls."], "members": [{"member": "-2%", "r²SCAN+rVV10": 56.5, "r²SCAN": 56.3, "PBEsol": 49.9, "LDA": 46.4, "HSE06": 49.1}, {"member": "0%", "r²SCAN+rVV10": 56.0, "r²SCAN": 53.9, "PBEsol": 51.6, "LDA": 51.2, "HSE06": 50.4}, {"member": "2%", "note": "No value, for a reason that its own record gives."}], "agreement": {"margin": 2.0, "all methods": {"on_each_member's_sign": {"agree": 2, "disagree": 0}, "on_each_pair's_order": {"agree": 0, "disagree": 1}}, "r²SCAN against r²SCAN+rVV10": {"on_each_member's_sign": {"agree": 2, "disagree": 0}, "on_each_pair's_order": {"agree": 0, "disagree": 0, "too_close_to_tell": 1}, "mean_difference": -1.15, "mean_absolute_difference_as_percent_of_the_mean_size": 2.0, "mean_absolute_difference_in_changes_between_members_as_percent_of_their_mean_size": null}, "PBEsol against r²SCAN+rVV10": {"on_each_member's_sign": {"agree": 2, "disagree": 0}, "on_each_pair's_order": {"agree": 0, "disagree": 0, "too_close_to_tell": 1}, "mean_difference": -5.5, "mean_absolute_difference_as_percent_of_the_mean_size": 9.8, "mean_absolute_difference_in_changes_between_members_as_percent_of_their_mean_size": null}, "LDA against r²SCAN+rVV10": {"on_each_member's_sign": {"agree": 2, "disagree": 0}, "on_each_pair's_order": {"agree": 0, "disagree": 0, "too_close_to_tell": 1}, "mean_difference": -7.45, "mean_absolute_difference_as_percent_of_the_mean_size": 13.2, "mean_absolute_difference_in_changes_between_members_as_percent_of_their_mean_size": null}, "HSE06 against r²SCAN+rVV10": {"on_each_member's_sign": {"agree": 2, "disagree": 0}, "on_each_pair's_order": {"agree": 0, "disagree": 0, "too_close_to_tell": 1}, "mean_difference": -6.5, "mean_absolute_difference_as_percent_of_the_mean_size": 11.6, "mean_absolute_difference_in_changes_between_members_as_percent_of_their_mean_size": null}}}, {"quantity": "the barrier to uniform reversal across the cation planes, in meV per formula unit", "methods_and_checks": ["DFT, from structures that the learned potential PET-MAD proposed. Each semilocal functional has its own relaxations, and any other method is a single point on those of r²SCAN+rVV10. A film is a bulk cell, strained from its own composition's stress-free polar phase. A barrier is its top over the starting state, so it leaves out the larger climb from any lower structure on the way. Barriers have no measured values. The nearest checks against measurements follow, for r²SCAN+rVV10. The steepest slope of a uniform reversal's energy against its polarisation, on the route where it's least, against the coercive fields along c of (111) HfO2 films with Ce, Y or Zr: 7.7 times as large on 5 values (mark 50%). This missed our marks. Films switch by nuclei and moving walls."], "members": [{"member": "-2%", "r²SCAN+rVV10": 131.2, "r²SCAN": 140.1, "PBEsol": 131.2, "LDA": 132.2, "HSE06": 150.4}, {"member": "0%", "r²SCAN+rVV10": 150.9, "r²SCAN": 164.4, "PBEsol": 152.2, "LDA": 149.1, "HSE06": 178.4}, {"member": "2%", "r²SCAN+rVV10": 162.8, "r²SCAN": 184.6, "PBEsol": 163.1, "LDA": 150.8, "HSE06": 199.2}], "agreement": {"margin": 2.0, "all methods": {"on_each_member's_sign": {"agree": 3, "disagree": 0}, "on_each_pair's_order": {"agree": 2, "disagree": 0, "too_close_to_tell": 1}}, "r²SCAN against r²SCAN+rVV10": {"on_each_member's_sign": {"agree": 3, "disagree": 0}, "on_each_pair's_order": {"agree": 3, "disagree": 0}, "mean_difference": 14.7, "mean_absolute_difference_as_percent_of_the_mean_size": 9.9, "mean_absolute_difference_in_changes_between_members_as_percent_of_their_mean_size": 40.8}, "PBEsol against r²SCAN+rVV10": {"on_each_member's_sign": {"agree": 3, "disagree": 0}, "on_each_pair's_order": {"agree": 3, "disagree": 0}, "mean_difference": 0.533, "mean_absolute_difference_as_percent_of_the_mean_size": 0.4, "mean_absolute_difference_in_changes_between_members_as_percent_of_their_mean_size": 4.1}, "LDA against r²SCAN+rVV10": {"on_each_member's_sign": {"agree": 3, "disagree": 0}, "on_each_pair's_order": {"agree": 2, "disagree": 0, "too_close_to_tell": 1}, "mean_difference": -4.27, "mean_absolute_difference_as_percent_of_the_mean_size": 3.3, "mean_absolute_difference_in_changes_between_members_as_percent_of_their_mean_size": 41.1}, "HSE06 against r²SCAN+rVV10": {"on_each_member's_sign": {"agree": 3, "disagree": 0}, "on_each_pair's_order": {"agree": 3, "disagree": 0}, "mean_difference": 27.7, "mean_absolute_difference_as_percent_of_the_mean_size": 18.7, "mean_absolute_difference_in_changes_between_members_as_percent_of_their_mean_size": 54.4}}}, {"quantity": "the barrier on the lowest free path found, in meV per formula unit", "methods_and_checks": ["DFT, from structures that the learned potential PET-MAD proposed. Each semilocal functional has its own relaxations, and any other method is a single point on those of r²SCAN+rVV10. A film is a bulk cell, strained from its own composition's stress-free polar phase. A barrier is its top over the starting state, so it leaves out the larger climb from any lower structure on the way. On a free path the rows of atoms needn't reverse in step, so its barrier depends on the cell's size. The main method is r²SCAN+rVV10. The other methods have only the saddle that is highest in the main one. Barriers have no measured values. The nearest checks against measurements follow, for r²SCAN+rVV10. The steepest slope of a uniform reversal's energy against its polarisation, on the route where it's least, against the coercive fields along c of (111) HfO2 films with Ce, Y or Zr: 7.7 times as large on 5 values (mark 50%). This missed our marks. Films switch by nuclei and moving walls."], "members": [{"member": "-2%", "r²SCAN+rVV10": 32.1, "r²SCAN": 31.2, "PBEsol": 29.1, "LDA": 32.6, "HSE06": 33.4}, {"member": "0%", "r²SCAN+rVV10": 40.1, "r²SCAN": 42.1, "PBEsol": 38.5, "LDA": 39.2, "HSE06": 44.4}, {"member": "2%", "note": "Its own record lists a doubt. In PET-MAD the free path passes through a structure 66 meV per formula unit below both polar states. The barrier that is given counts from the start, and the climb out of that structure is larger. The structure found as the free path's top lies no higher than an end of its path in HSE06 (-0.8 meV per formula unit), so it's no top there, and isn't given as a barrier.", "r²SCAN+rVV10": 8.8, "r²SCAN": 1.4, "PBEsol": 7.6, "LDA": 18.9}], "agreement": {"margin": 2.0, "all methods": {"on_each_member's_sign": {"agree": 2, "disagree": 0, "too_close_to_tell": 1}, "on_each_pair's_order": {"agree": 3, "disagree": 0}}, "r²SCAN against r²SCAN+rVV10": {"on_each_member's_sign": {"agree": 2, "disagree": 0, "too_close_to_tell": 1}, "on_each_pair's_order": {"agree": 3, "disagree": 0}, "mean_difference": -2.1, "mean_absolute_difference_as_percent_of_the_mean_size": 12.7, "mean_absolute_difference_in_changes_between_members_as_percent_of_their_mean_size": 30.0}, "PBEsol against r²SCAN+rVV10": {"on_each_member's_sign": {"agree": 3, "disagree": 0}, "on_each_pair's_order": {"agree": 3, "disagree": 0}, "mean_difference": -1.93, "mean_absolute_difference_as_percent_of_the_mean_size": 7.2, "mean_absolute_difference_in_changes_between_members_as_percent_of_their_mean_size": 5.8}, "LDA against r²SCAN+rVV10": {"on_each_member's_sign": {"agree": 3, "disagree": 0}, "on_each_pair's_order": {"agree": 3, "disagree": 0}, "mean_difference": 3.23, "mean_absolute_difference_as_percent_of_the_mean_size": 14.2, "mean_absolute_difference_in_changes_between_members_as_percent_of_their_mean_size": 35.1}, "HSE06 against r²SCAN+rVV10": {"on_each_member's_sign": {"agree": 2, "disagree": 0}, "on_each_pair's_order": {"agree": 1, "disagree": 0}, "mean_difference": 2.8, "mean_absolute_difference_as_percent_of_the_mean_size": 7.8, "mean_absolute_difference_in_changes_between_members_as_percent_of_their_mean_size": 37.5}}}, {"quantity": "the polarisation that reverses by the tetragonal structure, in μC/cm²", "methods_and_checks": ["DFT, from structures that the learned potential PET-MAD proposed. Each semilocal functional has its own relaxations, and any other method is a single point on those of r²SCAN+rVV10. A film is a bulk cell, strained from its own composition's stress-free polar phase. The nearest checks against measurements follow, for r²SCAN+rVV10. The polarisation by the tetragonal route, against spontaneous ones inferred from Y-doped HfO2 films: 12% off on 3 values (mark 20%). This met our marks. That polarisation, against √3 times the remanent one of (111) HfO2 films with Ce, Y or Zr: 2.1 times as large on 5 values (mark 20%); the changes are 46% off; 2 of 2 go the right way. This missed our marks. A remanent value counts only the part of a film that is polar and switches."], "members": [{"member": "-2%", "r²SCAN+rVV10": 58.0, "r²SCAN": 56.2, "PBEsol": 57.8, "LDA": 59.3}, {"member": "0%", "r²SCAN+rVV10": 51.8, "r²SCAN": 49.4, "PBEsol": 51.9, "LDA": 54.4}, {"member": "2%", "r²SCAN+rVV10": 43.4, "r²SCAN": 39.0, "PBEsol": 43.8, "LDA": 48.1}], "agreement": {"margin": 0.3, "all methods": {"on_each_member's_sign": {"agree": 3, "disagree": 0}, "on_each_pair's_order": {"agree": 3, "disagree": 0}}, "r²SCAN against r²SCAN+rVV10": {"on_each_member's_sign": {"agree": 3, "disagree": 0}, "on_each_pair's_order": {"agree": 3, "disagree": 0}, "mean_difference": -2.87, "mean_absolute_difference_as_percent_of_the_mean_size": 5.6, "mean_absolute_difference_in_changes_between_members_as_percent_of_their_mean_size": 17.8}, "PBEsol against r²SCAN+rVV10": {"on_each_member's_sign": {"agree": 3, "disagree": 0}, "on_each_pair's_order": {"agree": 3, "disagree": 0}, "mean_difference": 0.1, "mean_absolute_difference_as_percent_of_the_mean_size": 0.5, "mean_absolute_difference_in_changes_between_members_as_percent_of_their_mean_size": 4.1}, "LDA against r²SCAN+rVV10": {"on_each_member's_sign": {"agree": 3, "disagree": 0}, "on_each_pair's_order": {"agree": 3, "disagree": 0}, "mean_difference": 2.87, "mean_absolute_difference_as_percent_of_the_mean_size": 5.6, "mean_absolute_difference_in_changes_between_members_as_percent_of_their_mean_size": 23.3}}}, {"quantity": "the polarisation that reverses across the cation planes, in μC/cm²", "methods_and_checks": ["DFT, from structures that the learned potential PET-MAD proposed. Each semilocal functional has its own relaxations, and any other method is a single point on those of r²SCAN+rVV10. A film is a bulk cell, strained from its own composition's stress-free polar phase. The nearest checks against measurements follow, for r²SCAN+rVV10. The polarisation by the tetragonal route, against spontaneous ones inferred from Y-doped HfO2 films: 12% off on 3 values (mark 20%). This met our marks. That polarisation, against √3 times the remanent one of (111) HfO2 films with Ce, Y or Zr: 2.1 times as large on 5 values (mark 20%); the changes are 46% off; 2 of 2 go the right way. This missed our marks. A remanent value counts only the part of a film that is polar and switches."], "members": [{"member": "-2%", "r²SCAN+rVV10": 67.2, "r²SCAN": 68.3, "PBEsol": 67.6, "LDA": 68.4}, {"member": "0%", "r²SCAN+rVV10": 68.5, "r²SCAN": 70.2, "PBEsol": 68.6, "LDA": 68.2}, {"member": "2%", "r²SCAN+rVV10": 72.4, "r²SCAN": 76.0, "PBEsol": 72.2, "LDA": 69.8}], "agreement": {"margin": 0.3, "all methods": {"on_each_member's_sign": {"agree": 3, "disagree": 0}, "on_each_pair's_order": {"agree": 2, "disagree": 0, "too_close_to_tell": 1}}, "r²SCAN against r²SCAN+rVV10": {"on_each_member's_sign": {"agree": 3, "disagree": 0}, "on_each_pair's_order": {"agree": 3, "disagree": 0}, "mean_difference": 2.13, "mean_absolute_difference_as_percent_of_the_mean_size": 3.1, "mean_absolute_difference_in_changes_between_members_as_percent_of_their_mean_size": 48.1}, "PBEsol against r²SCAN+rVV10": {"on_each_member's_sign": {"agree": 3, "disagree": 0}, "on_each_pair's_order": {"agree": 3, "disagree": 0}, "mean_difference": 0.1, "mean_absolute_difference_as_percent_of_the_mean_size": 0.3, "mean_absolute_difference_in_changes_between_members_as_percent_of_their_mean_size": 11.5}, "LDA against r²SCAN+rVV10": {"on_each_member's_sign": {"agree": 3, "disagree": 0}, "on_each_pair's_order": {"agree": 2, "disagree": 0, "too_close_to_tell": 1}, "mean_difference": -0.567, "mean_absolute_difference_as_percent_of_the_mean_size": 2.0, "mean_absolute_difference_in_changes_between_members_as_percent_of_their_mean_size": 73.1}}}]}